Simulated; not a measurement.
{"formula": "Ag2CdSnSeS3", "space_group": "Cm", "property": "orbital make-up of the electronic states", "method": {"name": "r²SCAN+rVV10, with Löwdin's projections of the states", "program": "our DFT code", "known_error": "In our tests on 61 crystals, our DFT code and VASP agreed within 0.05 eV on a centre and 1 point on a share nine times in ten, but another choice of orbitals often changes a share by 10 to 60% of itself, and typically moves a centre by 0.1 eV, or by 0.3 for an early metal's d and 0.7 for a metal's p."}, "notes": ["Our DFT code projects the states on free atoms' orbitals, made orthogonal by Löwdin's method, and our own script averages over energy, so counts and shares are approximate.", "A shell's centre is the mean energy of the middle 80% of its filled states, over all its element's atoms, and its marks are the means around their 10% and 90% points. Its count includes its share of the bonds, so a formally empty shell has one too.", "In our tests against measurement (in arXiv:1505.05245 and arXiv:2007.11150), r²SCAN put the d states of Zn and Cd 1.6 to 3.2 eV too high.", "Energies are from the valence-band top, and states are counted down to −12 eV, or −17 for Cd 4d, Sn 5s, Sn 5p, Se 4p and S 3p. A shell may have gaps between its marks, so its centre is a mean and needn't be a level. Weight in a distant band can pull a mark far out, and the centre too.", "The shares of the highest filled and the lowest empty state are means over any states that are degenerate with them. Those within 0.3 eV can differ, since a flatter band nearby can outweigh that state.", "These states are calculated without spin–orbit coupling, which would split Se 4p and Sn 5p.", "The remaining notes are on the crystal's structure and ground state.", "r²SCAN+rVV10 puts Cu's and Ag's filled d levels too high, so such a compound's gap is typically 0.6 to 1.1 eV too narrow, and can close."], "caution": "Some of these results are doubtful; see the notes after them.", "values": {"filled_shells": {"Ag 4d": {"electrons_per_atom": 9.8, "centre_eV": -3.2, "lower_mark_eV": -4.5, "upper_mark_eV": -1.3}, "Cd 4d": {"electrons_per_atom": 10.0, "centre_eV": -8.45, "lower_mark_eV": -8.6, "upper_mark_eV": -8.0}, "Sn 5s": {"electrons_per_atom": 1.2, "centre_eV": -8.82, "lower_mark_eV": -13.9, "upper_mark_eV": -5.6}, "Sn 5p": {"electrons_per_atom": 2.0, "centre_eV": null, "lower_mark_eV": null, "upper_mark_eV": -2.1}, "Se 4p": {"electrons_per_atom": 4.8, "centre_eV": -2.72, "lower_mark_eV": -5.2, "upper_mark_eV": -0.6}, "S 3p": {"electrons_per_atom": 4.9, "centre_eV": -3.18, "lower_mark_eV": -5.6, "upper_mark_eV": -0.8}}, "shares_within_0.3_eV_of_the_valence_band_top_percent": {"S 3p": 41, "Se 4p": 29, "Ag 4d": 26, "Sn 5p": 1, "Cd 4d": 1, "the rest": 2}, "shares_within_0.3_eV_of_the_conduction_band_bottom_percent": {"S 3p": 17, "Sn 5s": 16, "Se 4p": 9, "Ag 4d": 4, "the rest": 54}, "shares_of_the_highest_filled_state_percent": {"S 3p": 41, "Se 4p": 31, "Ag 4d": 25, "Sn 5p": 1, "Cd 4d": 1, "the rest": 1}, "shares_of_the_lowest_empty_state_percent": {"Sn 5s": 17, "S 3p": 9, "Se 4p": 6, "Ag 4d": 2, "the rest": 66}}, "structure": {"cell": {"a": 8.213, "b": 8.09, "c": 7.253, "beta": 124.15}, "sites": [["Ag", "4b", 0, 0.2294, 0], ["Cd", "2a", 0.4847, 0, 0.4809], ["Sn", "2a", 0.9853, 0, 0.4857], ["Se", "2a", 0.3577, 0, 0.7452], ["S", "2a", 0.8602, 0, 0.718], ["S", "4b", 0.3681, 0.2611, 0.2418]], "relaxed_in": "r²SCAN+rVV10", "starting_structure": "a calculated one from the Open Quantum Materials Database"}, "ground_state": {"method": "r²SCAN+rVV10", "program": "our DFT code", "energy_above_hull_meV_per_atom": 23, "magnetic_order": "none"}, "notes_on_the_results": {"notes": ["Part of Sn 5p lies far down, among the s bands, which pull its lower mark down to −13.2 eV, and can pull its centre too, which comes out at −6.11 eV, so neither is given as a value.", "The rest of the states lies in shells that aren't named, such as most elements' outer s, or in no orbital, as between the atoms. At the conduction-band bottom it is so large that the named shells are a poor description. Most metals' empty p shells aren't projected on, so their neighbours' counts and shares take in part of that weight."]}, "run_times": {"this_property": ["Our DFT code, r²SCAN+rVV10 single point with density of states (8 atoms, 6×6×6 k-mesh, 11×11×11 k-mesh for the density of states): 40 s on 16 vCPUs (AMD EPYC)."]}}